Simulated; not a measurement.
{"formula": "Ag4HfTe4", "space_group": "I-42m", "property": "band gap", "method": {"name": "HSE06, without phonons or spin–orbit coupling, but for the values that name the coupling", "program": "dft", "known_error": "In our tests on nine compounds of Cu with an early transition metal, HSE06 was usually too wide, by 0.3 eV on average, and in two such oxides of Ag it was within 0.25."}, "notes": ["HSE06's band edges were sought on its k-mesh, at points where the ground state's bands lie at or near their edges, and where its own levels pointed to a narrower gap. So a place that symmetry doesn't fix is usually taken from those bands, and is only rough.", "The change that spin–orbit coupling makes to the gap is from HSE06 made self-consistent with it.", "Coordinates of k are in the reciprocal axes of the conventional cell."], "values": {"band_gap_eV": 2.32, "gap_type": "indirect", "valence_top_at": "near k = (0.45, 0.45, 0)", "conduction_bottom_at": "near k = (0, 0, 0.33)", "least_direct_gap_eV": 2.53, "least_direct_gap_at": "Γ", "band_gap_with_spin_orbit_eV": 2.17, "least_direct_gap_with_spin_orbit_eV": 2.43}, "structure": {"cell": {"a": 6.438, "c": 12.875}, "sites": [["Ag", "4c", 0, 0.5, 0], ["Ag", "4e", 0, 0, 0.2443], ["Hf", "2a", 0, 0, 0], ["Te", "8i", 0.2494, 0.2494, 0.1236]], "relaxed_in": "r²SCAN+rVV10", "starting_structure": "a calculated one from the Alexandria database"}, "ground_state": {"method": "r²SCAN+rVV10", "program": "dft", "energy_above_hull_meV_per_atom": 60, "band_gap_eV": 1.85, "band_gap_with_spin_orbit_eV": 1.73, "magnetic_order": "none"}, "run_times": {"this_property": ["HSE06 single point with band energies, 2 runs (9 atoms): 25 s (16 k-points, bands at 4 k-points) and 51 s (32 k-points, bands at 8 k-points) on 16 vCPUs (AMD EPYC).", "HSE06+SOC single point with band energies (9 atoms, 16 k-points, bands at 4 k-points): 4.4 min on 16 vCPUs (AMD EPYC).", "Together these used 90 vCPU-minutes."]}}